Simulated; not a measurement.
{"formula": "In(SeO3)(OH)", "space_group": "P-1", "property": "point defect", "of": {"defect": "Zn on In's site", "site": ["In", "2i", 0.308, 0.6853, 0.4862]}, "method": {"name": "DD-RSH-CAM supercell at one k-point, with the atoms held where r²SCAN left them after a search in PBEsol, and corrected for its size", "program": "VASP 6.6.1, with our DFT code for the band gap and the permittivities, and pydefect 0.10.1 for the correction", "known_error": "Four deep acceptors' levels were 0.4 to 1.2 eV deeper than measured."}, "notes": ["No charge more negative than −1 was calculated, so any level at which this Zn takes electrons into its own s shell is missing. This Zn has no valence electron left to give once the defect's charge is −1, so at +1 the further holes are on the host's atoms. Only the nearest neighbours are listed, so longer bonds may be left out.", "The remaining notes are on the crystal's structure and ground state.", "The gap in r²SCAN is typically 20 to 30% too narrow, by our tests."], "caution": "Some of these results are doubtful; see the notes after them.", "values": {"host_band_gap_eV": 6.89, "stable_charges": [2, 1, -1], "further_charges_may_be_stable": true, "transition_levels": [{"charges": "+2/+1", "above_valence_band_eV": 1.44, "below_conduction_band_eV": 5.45}, {"charges": "+1/-1", "above_valence_band_eV": 2.12, "below_conduction_band_eV": 4.76}]}, "structure": {"cell": {"a": 5.686, "b": 8.051, "c": 8.171, "alpha": 87.96, "beta": 79.69, "gamma": 83.1}, "sites": [["In", "2i", 0.1075, 0.0211, 0.1857], ["In", "2i", 0.308, 0.6853, 0.4862], ["H", "2i", 0.1564, 0.2393, 0.3918], ["H", "2i", 0.4873, 0.0792, 0.6972], ["Se", "2i", 0.102, 0.3596, 0.765], ["Se", "2i", 0.4285, 0.7297, 0.8817], ["O", "2i", 0.0082, 0.2146, 0.3598], ["O", "2i", 0.1432, 0.1565, 0.7074], ["O", "2i", 0.151, 0.5647, 0.3056], ["O", "2i", 0.1677, 0.8656, 0.959], ["O", "2i", 0.3269, 0.4367, 0.615], ["O", "2i", 0.3549, 0.8826, 0.3148], ["O", "2i", 0.36, 0.1806, 0.0469], ["O", "2i", 0.4737, 0.7852, 0.678]], "relaxed_in": "r²SCAN", "starting_structure": "a calculated one from the Materials Project"}, "ground_state": {"method": "r²SCAN", "program": "our DFT code", "energy_above_hull_meV_per_atom": 0, "magnetic_order": "none"}, "notes_on_the_results": {"notes": ["Charges from +3 to −1 were calculated, in a supercell of 84 atoms whose images lie 10.4 Å apart. There, at one mean-value k-point, away from Γ, VASP relaxed 19 defect structures with PBEsol, and then, with r²SCAN, the best at each charge that the defect held. A relaxation stops, often at its first step in the second functional, once it is predicted to gain under 4 meV more in the first or 8 meV in the second, and that gain is counted. One that runs out of steps may have up to 50 meV left. The size correction (after Kumagai and Oba) uses a static permittivity of 6.8 to 9.3 by axis. Of two sites it is on the one that is lowest at a charge of −1, by 0.03 eV in PBEsol. Its other charges were started only there, and on another site its levels may differ.", "VASP then ran DD-RSH-CAM on five of the defect's structures and on the perfect cell, with the atoms held. Those are the states that were stable in r²SCAN or might become so, and the hybrid hasn't tested any other charge. The valence-band top is the perfect cell's highest level, moved by r²SCAN's step from its k-point to the true top, and the gap of 6.9 eV is DD-RSH-CAM's by our DFT code. DD-RSH-CAM's share of exact exchange falls from 100% at short range to 31% at long range, which is the inverse of the crystal's electronic permittivity, and is half way between at 0.4 Å.", "As the Fermi level rises through the gap, the defect's charge goes from +2 to +1, then −1. (+2/+1) lies 1.44 eV above the valence-band top and 5.45 eV below the conduction-band bottom. (+1/−1) lies 2.12 eV above the valence-band top and 4.76 eV below the conduction-band bottom. It takes more than one electron at once (negative U), and there the charge 0 lies 0.16 eV higher.", "Counting from the valence-band top, the study from r²SCAN's energies, in HSE06's gap of 5.2 eV, has (+2/0) unsettled at 0.43 eV; (0/−1) at 1.63 eV. That puts (0/−1) 3.54 eV below HSE06's conduction-band bottom. That study's energy at a charge of 0 isn't plain r²SCAN's, whose self-interaction tends to spread a carrier. The trapped hole's energy is taken from its orbital, as calculated in the same structure without that carrier.", "At a charge of −1, it has 6 O at 1.98 to 2.26 Å, where In had 6 O at 2.09 to 2.23 Å. At a charge of +1, it has 5 O at 1.96 to 2.15 Å, where In had 6 O at 2.09 to 2.23 Å (of which 1 O is now 2.55 Å away), and lies 0.4 Å off the site, and one H atom has moved 1.4 Å away from the defect's site, and two O have formed a bond of 1.47 Å. At a charge of +2, with one unpaired electron and 92% of the atoms' spin on two O, it has 4 O at 1.92 to 2.10 Å, where In had 6 O at 2.09 to 2.23 Å (of which 2 O are now 2.58 to 2.69 Å away), and lies 0.8 Å off the site, and one H atom has moved 1.4 Å away from the defect's site, and two O have formed a bond of 1.29 Å.", "At a charge of +2, DD-RSH-CAM leaves a force of 2.1 eV/Å, net of any in the perfect cell, on an atom, so that state might gain up to some tenths of an eV by relaxing. With self-interaction taken out, the study in r²SCAN traps a hole 1.63 eV from the valence-band top, at a charge of 0. Methods can differ by half an eV or more on such a carrier, even on one structure.", "In the study in r²SCAN, the last hole at a charge of +2 is bound hardly more deeply, if at all, than one that traps itself in the perfect crystal, which gains 0.75 eV with its self-interaction avoided. So it may belong or pass to the host, and that charge may not be stable. In our tests on nine oxides of Zn, Cd or main-group metals, DD-RSH-CAM's gap was always wider than the measured one, by 0.7 eV on average. So this gap may be too wide, and levels may lie nearer one edge or both than is given.", "The remaining notes are on the crystal's structure and ground state.", "Learned potentials relaxed some other structures of this formula and put them higher, and DFT didn't calculate them, so one may still be lower."]}, "run_times": {"this_property": ["Our DFT code, r²SCAN DFPT permittivity and Born charges with their ground state (28 atoms, 32 k-points, further k-points of its own for the field's response): 17 s on 16 vCPUs (AMD EPYC).", "Our DFT code, RPA@r²SCAN dielectric matrix at one q-point with its ground state (28 atoms, 2 k-points, 1,524 empty bands, 150 eV screening cutoff): 74 s on 16 vCPUs (Intel Xeon).", "Our DFT code, DD-RSH-CAM single point (28 atoms, 18 k-points): 95 s on 16 vCPUs (AMD EPYC).", "Our DFT code, r²SCAN single point (28 atoms, 32 k-points): 9 s on 16 vCPUs (AMD EPYC).", "Our DFT code, HSE06 single point (28 atoms, 18 k-points): 1.7 min on 16 vCPUs (AMD EPYC).", "Our DFT code, r²SCAN single point with band energies (28 atoms, 60 k-points, bands at 4 k-points): 10 s on 16 vCPUs (AMD EPYC).", "Our DFT code, r²SCAN DFPT Γ-point phonons, permittivity and Born charges with their ground state (28 atoms, 32 k-points, further k-points of its own for the field's response): 90 s on 16 vCPUs (AMD EPYC).", "pydefect, finite-size charge corrections, 32 runs: 1 to 3 s each on 4 vCPUs (AMD EPYC), summing to 80 s.", "Its runs, timed or not, include those on the perfect crystal, and the semilocal search for the defect's structures."]}}